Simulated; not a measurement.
{"formula": "Ba2MgWO6", "space_group": "Fm-3m", "property": "relaxed structure and ground state", "method": {"name": "PBE0", "program": "dft", "in_general": "The crystal is relaxed with density functional theory in a plane-wave PAW code, using PBE0, a hybrid functional with a quarter of exact exchange, with spin. DFT starts from a learned potential's guess (PET-MAD or PET-OMat) where that lies near the starting structure, and from the starting structure too where the guess goes far. A few collinear magnetic orders are tried wherever a moment survives, and the relaxation keeps the starting symmetry unless such an order lowers it. All this is at 0 K, for perfectly ordered crystals, without zero-point energy, spin–orbit coupling, a Hubbard U or long-range dispersion forces. Here r²SCAN relaxes each crystal first and searches its magnetic orders. PBE0 then relaxes it again on a coarser k-mesh, and its energy is corrected to the usual mesh by the change that r²SCAN shows between the two. In HSE06, where we tested it, that leaves an error of about 2 meV per atom in an insulator, and up to 20 in a metal. Where both functionals give a crystal no moments and a gap of over 0.15 eV, and r²SCAN shows that the coarser mesh displaces its structure, that is corrected in the same way."}, "values": {"volume_Å3_per_atom": 13.28, "density_g_per_cm3": 7.24, "formation_energy_eV_per_atom": -2.815, "band_gap_eV": 5.18, "least_direct_gap_eV": 5.23, "magnetic_order": "none"}, "structure": {"cell": {"a": 8.099}, "sites": [["Ba", "8c", 0.25, 0.25, 0.25], ["Mg", "4a", 0, 0, 0], ["W", "4b", 0.5, 0.5, 0.5], ["O", "24e", 0.2628, 0, 0]], "relaxed_in": "PBE0", "starting_structure": "a measured one from the Crystallography Open Database", "before_relaxation": {"space_group": "Fm-3m", "cell": {"a": 8.108}, "sites": [["Ba", "8c", 0.25, 0.25, 0.25], ["Mg", "4a", 0, 0, 0], ["W", "4b", 0.5, 0.5, 0.5], ["O", "24e", 0.262, 0, 0]]}}, "measured": ["Measured at an unlisted temperature: a = 8.108 Å (Day et al., Journal of Solid State Chemistry, 2011; COD 1563080). The relaxed volume is 0.3% smaller. In the measured cell, the relaxed fractional coordinates put every atom within 0.01 Å of its measured place."], "notes_on_the_results": {"notes": ["Relaxed Ba₂MgWO₆: space group Fm-3m, 10 atoms in the primitive cell, 13.28 Å³ per atom, 7.24 g/cm³", "Neighbours: Ba has 12 O at 2.87 Å [BaO₁₂ cuboctahedron]. Mg has 6 O at 2.13 Å [MgO₆ octahedron]. W has 6 O at 1.92 Å [WO₆ octahedron]. O has 1 W at 1.92 Å, 1 Mg at 2.13 Å and 4 Ba at 2.87 Å. The shortest Ba–Mg distance is 3.51 Å and Ba–W 3.51 Å.", "Formation energy: −2.815 eV per atom, from bcc Ba (space group Im-3m), hcp Mg (space group P6_3/mmc), bcc W (space group Im-3m) and O₂ molecules.", "Magnetism: no moments.", "r²SCAN had relaxed the crystal to 13.35 Å³ per atom.", "Band gap (PBE0): 5.18 eV, indirect, from Γ to X. The least direct gap is 5.23 eV, at X. On this structure r²SCAN's gap is 3.40 eV, and its least direct gap is 3.45 eV."]}, "run_times": {"this_calculation": ["r²SCAN single point, 4 runs (10 atoms): from 2 s (3×3×3 k-mesh) to 9 s (4×4×4 k-mesh, spin-polarised) on 4 vCPUs (AMD EPYC), summing to 18 s.", "r²SCAN relaxation (10 atoms, 4×4×4 k-mesh, 4 steps): 9 s on 4 vCPUs (AMD EPYC).", "PBE0 relaxation (10 atoms, 3×3×3 k-mesh, 4 steps): 35 s on 16 vCPUs (AMD EPYC).", "r²SCAN single point with band energies, 3 runs (10 atoms, 4×4×4 k-mesh): from 2 s (bands at 6 k-points) to 4 s (bands at 33 k-points) on 4 vCPUs (AMD EPYC), summing to 9 s.", "PBE0 single point (10 atoms, 4×4×4 k-mesh): 8 s on 16 vCPUs (AMD EPYC).", "Together these used 14 vCPU-minutes."]}}